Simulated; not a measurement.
{"formula": "La2MgRh2", "space_group": "Immm", "property": "optical response and colour of a metal", "method": {"name": "r²SCAN", "program": "dft", "known_error": "In our tests on 21 metals, its reflectance near 633 nm missed the measured one by 4 percentage points in the median, but by 19 to 28 in copper, TiN and AuAl₂, and in an earlier test by 38 in VN."}, "notes": ["The spectrum is that of independent particles, without local fields or spin–orbit coupling. The free electrons' damping isn't calculated, but taken as 0.1 eV. The transitions between bands are smeared by 0.1 eV, and their lifetimes, which would smooth peaks and dips, are left out.", "A reflectance is a flat surface's at normal incidence, and the colour is that of its mirror reflection in daylight. They and ε are means over polarisations. The film is free-standing and has that mean ε, and the sunlight is AM1.5G. The sphere is far smaller than the wavelength, and a value for a range is a mean over photon energy. The dip is the lowest clear local minimum from 390 to 750 nm, and its place is only rough.", "r²SCAN misplaces the f levels of La, so the transitions from or to them are unreliable.", "The lowest plasmon is taken as the first energy at which ε₁ rises through zero with an ε₂ under 2, or under 5 if that zero is sharp. The strongest peak of energy loss can lie far higher. Over 8 eV ε₁ often grazes zero, so the plasmon can be many eV wide, and another zero could have counted. Its energy hasn't been tested against measurement."], "values": {"unscreened_plasma_energy_of_free_electrons_eV": 3.79, "least_unscreened_plasma_energy_over_polarisations_eV": 3.61, "polarisation_of_plasmon_and_onset": "along a", "lowest_plasmon_eV": 9.45, "interband_onset_eV": null, "reflectance_percent": {"450 nm": 48, "550 nm": 47, "633 nm": 49, "650 nm": 50}, "permittivity_at_633_nm": {"ε1": 2.9, "ε2": 17}, "dip_in_reflectance": {"wavelength_nm": 490, "reflectance_percent": 47}, "interband_ε2": {"0.5 eV": 42, "0.75 eV": 35, "1 eV": 26, "1.25 eV": 18, "1.5 eV": 18, "2 eV": 16, "3 eV": 19, "5 eV": 7.5}, "colour_CIELAB": {"L*": 74, "a*": 2, "b*": -1, "C*": 2}, "sunlight_absorbed_by_an_opaque_piece_percent": 46, "daylight_through_a_10_nm_film_percent": 27, "width_of_hyperbolic_range_eV": 0.0, "absorption_of_a_small_sphere_in_water_um2_per_um3": {"400 to 700 nm": 13, "700 to 1350 nm": 6.5}, "mean_interband_ε2_from_800_to_2500_nm": 27}, "structure": {"cell": {"a": 4.379, "b": 6.111, "c": 8.641}, "sites": [["La", "4i", 0, 0, 0.3017], ["Mg", "2b", 0, 0.5, 0.5], ["Rh", "4g", 0, 0.2596, 0]], "relaxed_in": "r²SCAN", "starting_structure": "a calculated one from the Alexandria database"}, "ground_state": {"method": "r²SCAN", "program": "dft", "energy_above_hull_meV_per_atom": 57, "magnetic_order": "none"}, "notes_on_the_results": {"notes": ["The free electrons' plasma energy is 3.79 eV (4.1 along a, 3.6 along b and 3.6 along c). The plasmon is given for light polarised along a, where the crystal conducts best. That polarisation's ε₁ first rises through zero at 1.59 eV, but with an ε₂ of 16 that is too damped to count as a plasmon. The lowest zero that is sharp, or has little loss, is the plasmon at 9.45 eV.", "Up to 8 eV, the mean ε₂ of the transitions between bands has a local peak of 20 at 3.0 eV. For light polarised along a, the ε₂ of the transitions between bands is already over 1 at 0.3 eV, the lowest energy that is looked at, so no onset is given. A clear window, in which it stays under 1 just above the plasmon, is looked for only where the plasmon lies under 5 eV.", "At 633 nm, by axis, ε is 0.98 + 15i along a, −0.73 + 19i along b and 8.3 + 18i along c. Depending on the polarisation, it reflects 48% along a, 53% along b and 47% along c, a contrast of 6 points.", "The absorption of a small sphere of it in water has no strong, clear peak between 0.5 and 5 eV, but rises to 80 μm² per μm³ by 5 eV. The sphere's plasmon needs ε₁ near −3.5 and a small ε₂.", "From 1.10 eV to 1.59 eV, ε₁ is negative for one polarisation and positive for another, and that is the widest of several such stretches. But to count as hyperbolic it has to be larger in size than ε₂ in both, and no such range is 0.05 eV wide. Within that stretch it comes nearest at 1.26 eV, where ε is −6.4 + 20i along a, −2.0 + 21i along b and 5.1 + 15i along c."]}, "run_times": {"this_property": ["r²SCAN single point with independent-particle optics (5 atoms, 576 k-points, 288-point k-mesh for the optics, 101 bands, k·p interpolation between the k-points): 77 s on 4 vCPUs (AMD EPYC)."]}}